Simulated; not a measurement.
{"formula": "Eu2W3O12", "space_group": "C2/c", "property": "the electronic and static permittivities, Born charges and optical vibrations at Γ", "method": {"name": "the dielectric response, starting from the crystal as relaxed in B3LYP", "program": "our DFT code", "run_in": "B3LYP", "as_run": ["Our DFT code calculated the response to a field and the vibrations at Γ by perturbation theory in B3LYP, for the relaxed crystal, in its magnetic order. The force constants come from a coarser k-mesh than usual, on which soft polar vibrations come out too soft."], "by_quantity": ["birefringence: B3LYP, of the electrons alone, at long wavelengths; in size", "refractive index: B3LYP, of the electrons alone, at long wavelengths"], "in_general": "Perturbation theory gives the electronic permittivity and, except in most magnets, the Born charges. Where it can't take the ground state's functional, another stands in. Harmonic vibrations give the ions' part. Against measurements, r²SCAN's electronic permittivity was typically 5% off (HSE06's 2%), at worst 31% high or 66% low, and the top frequency 3%. Across 120 crystals, r²SCAN's static permittivity was typically 4% off below 20, and 21% above. Our DFT code gives the electrons' response and force constants. A repeat uses VASP. Our own scripts take slopes where runs give only forces or Berry phases, impose symmetry and sum rules, find the modes, and apply Gonze and Lee's formulas."}, "notes": ["Our DFT code calculated the response to a field and the vibrations at Γ by perturbation theory in B3LYP, for the relaxed crystal, in its magnetic order. The force constants come from a coarser k-mesh than usual, on which soft polar vibrations come out too soft."], "values": {"electronic_permittivity": 3.71, "static_permittivity": 11.4, "refractive_index": 1.927, "birefringence": 0.048, "lowest_optical_vibration_at_Γ_in_cm⁻¹": 46, "highest_vibration_at_Γ_without_the_longitudinal_shift_in_cm⁻¹": 961, "highest_vibration_at_Γ_with_the_longitudinal_shift_in_cm⁻¹": 977}, "structure": {"cell": {"a": 7.788, "b": 11.671, "c": 11.595, "beta": 109.58}, "sites": [["Eu", "8f", 0.1636, 0.1224, 0.0926], ["W", "4e", 0, 0.8679, 0.25], ["W", "8f", 0.1443, 0.3945, 0.5498], ["O", "8f", 0.0536, 0.2844, 0.4447], ["O", "8f", 0.0628, 0.4623, 0.9268], ["O", "8f", 0.1281, 0.2094, 0.8878], ["O", "8f", 0.1384, 0.0503, 0.4603], ["O", "8f", 0.1605, 0.0439, 0.7167], ["O", "8f", 0.2236, 0.328, 0.697]], "relaxed_in": "B3LYP", "starting_structure": "a measured one from the Crystallography Open Database"}, "notes_on_the_results": {"notes": ["Electronic permittivity ε∞, with the ions held: 3.68 along b, and from 3.64 to 3.82 in the plane of a and c, with a mean of 3.71. Well below the gap and above the vibrations, the mean gives a refractive index of 1.927, and the birefringence is 0.048.", "Born charges in e, as means over directions, with their range over an element's sites: Eu +4.63, W +4.62 to +5.15, O −2.33 to −1.71.", "Static permittivity, with the ions free and the cell held: 10.3 along b, and from 11.4 to 12.5 in the plane of a and c, with a mean of 11.4. Of the 7.69 that the ions add to the mean, 1.47 comes from the vibration at 148 cm⁻¹ (kinetic energy 52% Eu, 24% W and 24% O) and 1.41 from that at 141 cm⁻¹ (64% Eu, 25% W and 12% O). The lowest vibration that adds 0.1 or more is at 81 cm⁻¹ (70% W, 15% O and 15% Eu), and adds 0.12. The polar vibrations' mean frequency, weighted by what each adds and taken over inverse squares, is 167 cm⁻¹.", "Optical vibrations at Γ, without the longitudinal shift, run from 46 to 961 cm⁻¹, and number 99. The lowest one's kinetic energy is 50% W, 33% Eu and 18% O, and the highest one's 99% O. With the field that a long polar wave brings, the highest frequency in any direction is 977 cm⁻¹."]}, "run_times": {"this_calculation": ["Our DFT code, B3LYP DFPT Γ-point phonons with their ground state (34 atoms, 12 k-points, spin-polarised): 5.8 h on 32 vCPUs (AMD EPYC).", "Our DFT code, B3LYP single point (34 atoms, 18 k-points, spin-polarised): 24 min on 16 vCPUs (AMD EPYC).", "Our DFT code, B3LYP DFPT permittivity and Born charges with their ground state (34 atoms, 18 k-points, spin-polarised): 94 min on 32 vCPUs (Intel Xeon).", "Together these used 241 vCPU-hours."]}}